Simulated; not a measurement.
{"formula": "Ca3AlP3", "space_group": "Cmce", "property": "relaxed structure and formation energy", "method": {"name": "r²SCAN", "program": "dft", "known_error": "On compounds other than oxides and halides in our tests, it missed measured formation enthalpies by 0.06 eV per atom and volumes by 1.6% on average. Its competing phases and elements may have used any of our builds. Put on one zero, their energies agreed within 0.13 meV per atom in nine of ten, but about one magnetic run in fifty ended in another state."}, "notes": ["A learned potential took the relaxation's first steps, and DFT finished it. No distortion of lower symmetry was looked for, except any that an order of spins or orbitals brings, so the crystal may be unstable against one.", "The hull is built from a list of measured and predicted phases of these elements, in the same method. Most of those were relaxed by a learned potential and then loosely by DFT, which in a few left the potential's cell as it was.", "A label such as Ca1 counts that element's sites, in the structure's order.", "The formation energy is relative to fcc Ca, fcc Al and black P (measured enthalpies usually start from red P or else from white P, which lies higher).", "The gap in r²SCAN is typically 20 to 30% too narrow, by our tests."], "structure": {"cell": {"a": 17.89, "b": 6.213, "c": 11.785}, "sites": [["Ca", "8f", 0, 0.1696, 0.1515], ["Ca", "16g", 0.1785, 0.1831, 0.8678], ["Al", "8d", 0.4142, 0, 0], ["P", "8f", 0, 0.2159, 0.3953], ["P", "16g", 0.1596, 0.2135, 0.6213]], "relaxed_in": "r²SCAN", "before_relaxation": {"source": "a guess, made by putting other elements into another crystal's structure, and relaxing or resizing it with learned potentials", "space_group": "Cmce", "cell": {"a": 17.859, "b": 6.197, "c": 11.81}, "sites": [["Ca", "8f", 0, 0.1679, 0.1521], ["Ca", "16g", 0.1789, 0.1848, 0.8684], ["Al", "8d", 0.4148, 0, 0], ["P", "8f", 0, 0.2162, 0.3949], ["P", "16g", 0.1594, 0.213, 0.6216]]}}, "values": {"formation_energy_eV_per_atom": -1.254, "energy_above_hull_meV_per_atom": 23, "cohesive_energy_eV_per_atom": 4.11, "band_gap_eV": 1.48, "gap_is_direct": true, "least_direct_gap_eV": 1.48, "density_g_per_cm3": 2.44, "volume_Å3_per_atom": 23.39, "magnetic_order": "none", "dimensions_of_bonding": 3, "is_polar": false, "nearest_neighbours_Å": {"Al–P": 2.35, "Ca–P": 2.87}, "neighbours": {"Ca1": "5 P at 2.87 to 3.10 Å [1 more P at 3.44 Å]", "Ca2": "6 P at 2.91 to 3.32 Å and 1 Al at 3.01 Å [CaP₆ octahedron, uneven bonds, angles 73 to 100°]", "Al": "4 P (2 at 2.35 and 2 at 2.38 Å) and 2 Ca at 3.01 Å [AlP₄ tetrahedron, angles 100 to 112°]", "P1": "2 Al at 2.38 Å (80° apart) and 5 Ca at 2.87 to 3.27 Å", "P2": "1 Al at 2.35 Å and 6 Ca at 2.91 to 3.32 Å"}, "shortest_distances_of_other_pairs_Å": {"Al–Al": 3.07, "Ca–Ca": 3.78}, "lowest_mixture_of_other_formulas": [{"formula": "Ca11AlP9", "space_group": "Iba2", "share_of_atoms": 0.5, "formation_energy_eV_per_atom": -1.327, "structure_is_by_analogy": true}, {"formula": "Ca3Al2P4", "space_group": "C2/c", "share_of_atoms": 0.482, "formation_energy_eV_per_atom": -1.194, "structure_is_from": "the Materials Project"}, {"formula": "CaAl2", "space_group": "Fd-3m", "share_of_atoms": 0.018, "formation_energy_eV_per_atom": -0.363, "structure_is_from": "the Materials Project"}], "energy_above_that_mixture_meV_per_atom": -8}, "notes_on_the_results": {"notes": ["Through its 5 P, Ca1 shares edges with 7 Ca and 2 Al, and corners with 8 Ca (Ca–P–Ca 85 to 172°) and 4 Al. Through its 6 P, Ca2 shares a face with 1 Al, edges with 11 Ca, and corners with 7 Ca (Ca–P–Ca 110 to 167°) and 4 Al. Through its 4 P, Al shares faces with 2 Ca, edges with 2 Ca and 1 Al, and corners with 12 Ca.", "The crystal lies 23 meV per atom above another structure of this formula, one built by analogy with a form of Ca₃InP₃, in space group Pnma. That structure has a formation energy of −1.277 eV per atom and 22.8 Å³ per atom, and is listed with 28 atoms in its primitive cell. On its own mesh of k-points, that structure's gap is 1.2 eV in r²SCAN.", "The relaxed crystal is itself among the listed phases, one built by analogy with a form of Ba₃AlP₃.", "No moments survive from a start with parallel spins.", "The band gap is direct, at Γ."]}, "run_times": {"relaxation_and_ground_state": ["The learned potential PET-MAD, first guess at the structure, which DFT may not use (28 atoms): 13 s on 4 vCPUs (AMD EPYC).", "r²SCAN single point (28 atoms, 16 k-points, spin-polarised): 23 s on 4 vCPUs (AMD EPYC).", "r²SCAN single point (28 atoms, 72 k-points): 8 s on 16 vCPUs (Intel Xeon).", "r²SCAN relaxation (28 atoms, 16 k-points, 4 steps): 10 s on 16 vCPUs (AMD EPYC).", "r²SCAN single point with band energies (28 atoms, 16 k-points, bands at 28 k-points): 14 s on 16 vCPUs (AMD EPYC).", "r²SCAN single point with band energies (28 atoms, 16 k-points, bands at 4 k-points): 17 s on 4 vCPUs (AMD EPYC).", "Together these used 12 vCPU-minutes."]}}